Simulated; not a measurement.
{"formula": "CuRh5S8", "space_group": "F-43m", "property": "magnetic moments under pressure", "method": {"name": "r²SCAN, from cells of slightly less and more volume with the shape and atoms relaxed, at 0 K", "program": "dft", "known_error": "In our tests of r²SCAN on three strongly magnetic metals, the net moment's fall with pressure was within 12% of the measured one in two of them, but three times too small in YFe₂, and in 29 crystals whose d ln m/d ln V was 1 or more, another meta-GGA found no magnetic order in half, and typically differed by a factor of two in the rest."}, "notes": ["The remaining notes are on the crystal's structure and ground state.", "r²SCAN can give a metal moments that are too large, or that the real one lacks, and can choose the wrong order."], "caution": "Some of these results are doubtful; see the notes after them.", "structure": {"cell": {"a": 9.829}, "sites": [["Cu", "4a", 0, 0, 0], ["Rh", "4c", 0.25, 0.25, 0.25], ["Rh", "16e", 0.626, 0.626, 0.626], ["S", "16e", 0.3846, 0.3846, 0.3846], ["S", "16e", 0.866, 0.866, 0.866]], "relaxed_in": "r²SCAN", "starting_structure": "a calculated one from the Alexandria database"}, "values": {"log_moment_slope_with_log_volume": 4.55, "hydrostatic_bulk_modulus_GPa": 121}, "ground_state": {"method": "r²SCAN", "program": "dft", "energy_above_hull_meV_per_atom": 40, "magnetic_order": "antiferromagnetic", "kind_of_order_is_decided_in_this_method": false}, "notes_on_the_results": {"notes": ["With 2% less and more volume (steps of 0.02 in ln V), and the shape and atoms relaxed, in the same magnetic order, the pressure changes by +2.53 and −2.31 GPa, which is a bulk modulus of 121 GPa.", "The integral of the spin density's size, which is 0.11 μB per atom, changes by −10.88% when squeezed and by +7.30% when stretched, so d ln m/d ln V is 4.55.", "Its elastic constants didn't settle whether the structure is mechanically stable, and these results are for it with its symmetry kept.", "The remaining notes are on the crystal's structure and ground state.", "The magnetic order is undecided, since the lowest states are too close to rank with confidence.", "The Rh ions lie on a symmetry axis and, by a rough count from the net moment, may have their d level partly filled. Uniform strains that split it led to no clearly lower state, but no run started from a Jahn–Teller distortion that alternates from ion to ion. So r²SCAN could have missed a gap that needs such a distortion, or an order of the orbitals or charges.", "The ground state leaves out spin–orbit coupling, which is strong on Rh, and can change or remove the moments, and with them the order and any gap."]}, "run_times": {"this_property": ["r²SCAN relaxation in a fixed cell, 7 runs (28 atoms, 245 k-points, spin-polarised): from 55 s (2 steps) to 4.0 min (4 steps) on 16 vCPUs, summing to 18 min."]}}